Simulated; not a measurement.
{"formula": "SbI3", "space_group": "R-3", "property": "the gap, split-off energies, and Rashba and valley splittings of an insulator", "method": {"name": "a study of the band edges with spin–orbit coupling, starting from the crystal as relaxed in r²SCAN+rVV10", "program": "dft", "settings": {"functional": "r2SCAN"}, "run_in": "r²SCAN with spin–orbit coupling", "as_run": ["The DFT code calculated the crystal again in r²SCAN with spin–orbit coupling, self-consistently and with no atom moved."], "in_general": "The DFT code finds the band edges self-consistently with spin–orbit coupling, on the ground state's structure. A Rashba or other linear coefficient is half the slope at which the spins' branches part, from where time reversal joins them. In r²SCAN, split-off energies lie typically 5% under the measurements in Carrier and Wei (arXiv:cond-mat/0403409). One giant Rashba splitting matches Sakano's photoemission (arXiv:1205.3005). The gaps are too narrow. The DFT code gives the levels and spins. Our own scripts take their differences and slopes, and take the crystal field out of a split-off energy by Hopfield's model."}, "notes": ["The DFT code calculated the crystal again in r²SCAN with spin–orbit coupling, self-consistently and with no atom moved.", "The crystal has an inversion, which with time reversal keeps every level twofold, so no band's spins are split."], "structure": {"cell": {"a": 7.423, "c": 20.701}, "sites": [["Sb", "6c", 0, 0, 0.1683], ["I", "18f", 0.0057, 0.3366, 0.919]], "relaxed_in": "r²SCAN+rVV10", "starting_structure": "a measured one from the Crystallography Open Database"}, "values": {"band_gap_with_spin–orbit_coupling_in_r²SCAN_in_eV": 1.85, "split-off_energy_of_the_valence_edge_in_r²SCAN_in_eV": null, "spin_splitting_at_the_valence_edge_in_r²SCAN_in_meV": 0, "linear_coefficient_of_the_valence_edge's_spin_splitting_in_r²SCAN_in_eV_Å": 0, "share_of_Rashba's_pattern_in_the_valence_edge's_spins_in_r²SCAN_in_%": 0, "share_of_the_valence_edge's_spins_on_one_axis_in_r²SCAN_in_%": null, "overall_share_of_the_valence_edge's_spins_on_one_axis_in_r²SCAN_in_%": null, "split-off_energy_of_the_conduction_edge_in_r²SCAN_in_eV": null, "spin_splitting_at_the_conduction_edge_in_r²SCAN_in_meV": 0, "linear_coefficient_of_the_conduction_edge's_spin_splitting_in_r²SCAN_in_eV_Å": 0, "share_of_Rashba's_pattern_in_the_conduction_edge's_spins_in_r²SCAN_in_%": 0, "share_of_the_conduction_edge's_spins_on_one_axis_in_r²SCAN_in_%": null, "overall_share_of_the_conduction_edge's_spins_on_one_axis_in_r²SCAN_in_%": null, "valley_splitting_of_the_valence_edge_in_r²SCAN_in_meV": 0}, "notes_on_the_results": {"notes": ["Band gap with the coupling: 1.85 eV, indirect, from a point near k = (0, 0, 1.25) to a point near k = (0, 0, 0.47), against 2.27 eV without it. Here k is in the reciprocal axes of the conventional cell.", "Without the coupling, neither edge is a threefold level that lies clear of the other bands, so no split-off energy is given."]}, "run_times": {"this_calculation": ["r²SCAN single point, 2 runs (8 atoms): 3 s (3×3×3 k-mesh) and 8 s (5×5×5 k-mesh) on 4 vCPUs (AMD EPYC).", "r²SCAN single point with band energies, 3 runs (8 atoms, 3×3×3 k-mesh): from 6 s (bands at 15 k-points) to 14 s (bands at 51 k-points) on 4 vCPUs (AMD EPYC), summing to 31 s.", "r²SCAN+SOC single point with band energies (8 atoms, 3×3×3 k-mesh, with a search for the band edges over many further k-points): 2.9 min on 16 vCPUs (AMD EPYC).", "Together these used 48 vCPU-minutes."]}}